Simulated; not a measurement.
{"step": "Ni(Me-amd)2* → Ni(CH3NC(CH3)NCH2)(Me-amd)* + H*", "abbreviations": {"Me-amd": "N,N'-dimethylacetamidinate, C4H9N2"}, "face": "Ni₂Al₃(10-11)", "about": "Part of a network of reactions for the thermal atomic layer deposition of Ni2Al3 on itself. The slab was cut from the crystal at rev-vdW-DF2's lattice (a = 4.023, c = 4.895 Å), and is 8.5 Å thick, with its lowest 56% of atoms held and Al outermost. In rev-vdW-DF2 it had the lowest surface energy of 27 endings of 9 low-index faces that aren't polar, each in its smallest cell, at chemical potentials midway between those of the film's equilibria with its two neighbouring solids. In rev-vdW-DF2's tests of this slab with Cl, CO and an adatom, a finer k-mesh than the energies' moved an energy of adsorption by up to 0.01 eV (0.9%), a wider cell (where the site was the same) by 0.01 eV (0.9%), and more held layers by 0.04 eV (2.9%), where the percentages are of those energies' mean size.", "method": "Plane-wave PAW DFT in our DFT code. rev-vdW-DF2 made the structures and vibrations, from starts that learned potentials proposed, and r²SCAN+rVV10, optB88-vdW and RPBE are single points on those structures. optB88-vdW is close kin to rev-vdW-DF2, so their agreement shows little, and RPBE has no dispersion, so it binds large fragments too weakly. A star marks what is adsorbed. Each fragment is alone in its cell on a clean face, where a film that grows is crowded and rough. Energies are electronic, with no zero-point energy unless they say so. The slab is Al96Ni48, with its lowest 80 atoms held, in a cell of 1.93 nm² by 27.5 Å, with a dipole correction. Its k-mesh is 2×2 shifted for structures and 3×3 for energies, which are extrapolated from a Gaussian smearing of 0.2 eV. Each energy had a search for lower electronic states. rev-vdW-DF2's also tested for a magnet, and the other methods have spin only where it found one. Wavenumbers are with the slab held still, so by the reduced mass the stretch of a bond to one of its atoms is too low, by up to about half where that atom is much the lighter. Reactants and products are each at their lowest found, and apart, from runs that aren't among those timed here. For a metal complex that any cycle doses, a whole silane, H2, O2, O3 and N2O, that is only among the forms in which it lands from the gas. Free molecules and solids were relaxed in rev-vdW-DF2 too, in cells and meshes of their own, and each method has one cutoff for them and the slab. Atoms count as bonded within 1.22 times the sum of their covalent radii plus 0.1 Å, and hollows of different stacking aren't told apart.", "search": "The learned potential PET-MAD began 18 scans and 40 guesses with the bonds half made, and refined the lowest, which it also tried at 24 other places. Another learned potential climbed from 32 copies of the lowest tops. DFT tried 4 of the lowest paths, and a lower one may exist. Moves between sites and conformers are taken to be faster than the step. One calculator jumped between all these structures, which is the likely cause of any warning on its trajectory's energy.", "known_errors": ["Against 15 barriers of small molecules on Ru, Rh, Ir and NiAl, derived from measurements (three are those of functionals that match molecular beams, one of them RPBE), the mean absolute error was 0.41 eV (46% of the mean size) in rev-vdW-DF2, 0.50 (55%) in r²SCAN+rVV10, 0.35 (39%) in optB88-vdW and 0.16 (18%) in RPBE. On average rev-vdW-DF2 put the 7 from the gas 0.56 eV (77%) too low, the 5 splittings on the surface 0.29 eV (31%) too low and the 3 recombinations 0.28 eV (22%) too high. In rev-vdW-DF2, 29 differences between them of over 0.2 eV (0.87 on average) were 58% off, and 86% had the right sign. So rev-vdW-DF2 missed our pass mark (0.2 eV and 25%, with differences under 50% off and 85% right in sign). RPBE met it. Trends between faces are barely tested. No measured case had a halogen, a precursor or a large ligand, or was on Mo or a silicide.", "In all 26 whole reactions that were checked against tabulated enthalpies (of metal halides, carbonyls and RuO₄), all four methods put the way from the gaseous precursor to the film too far uphill, by a mean 1.6 to 1.9 eV a molecule (47% to 57% of the mean size). Their spread doesn't show this error, and how it's shared among the steps is unknown.", "A random 162 steps were searched again on PET-MAD alone, about three times as hard and from another seed. In rev-vdW-DF2 its top was over 0.1 eV lower (about 14% of a typical barrier) in 24, and that much higher in 11. Only 10 of the lower ones were converged saddles that lead to the products, and those were at most 0.5 eV lower.", "As a test of the program alone, VASP made r²SCAN+rVV10 single points on the same structures for 1099 steps of smaller fragments without spin. Its barriers differed from our DFT code's by a mean 0.004 eV (0.6% of their mean size), and by at most 0.03."], "outcome": "The top is a saddle that was converged on DFT's forces, with a negative curvature along its mode. DFT relaxations from its two sides gave the structures before and after it. Those could stop at 0.05 eV/Å, so either may be a shelf and no true minimum.", "top_above_the_reactants_eV": {"rev-vdW-DF2": 1.34, "r²SCAN+rVV10": 1.5, "optB88-vdW": 1.32, "RPBE": 1.32, "range": "0.18 eV, 13% of their mean size (0.18 eV without RPBE)"}, "top_above_the_free_molecule_eV": {"rev-vdW-DF2": -4.08, "r²SCAN+rVV10": -4.14, "optB88-vdW": -4.24, "RPBE": -1.88, "range": "2.36 eV, 66% of their mean size (0.16 eV without RPBE)", "signs": "agree"}, "reaction_energy_eV": {"rev-vdW-DF2": -0.66, "r²SCAN+rVV10": -0.62, "optB88-vdW": -0.79, "RPBE": -0.49, "range": "0.30 eV, 47% of their mean size (0.17 eV without RPBE)", "signs": "agree"}, "rates": {"about": "By transition-state theory, at kT/h over the highest in free energy of the top and the two sides, with no tunnelling, diffusion or count of equivalent paths. Where two fragments meet, a constant is per site, and is to be multiplied by both coverages. The adsorbate's atoms vibrate harmonically on a rigid slab, with imaginary modes and those under 50 cm⁻¹ raised to that, which understates the entropy of what is loosely bound.", "°C": [200, 300, 400], "forward": {"rev-vdW-DF2_zero_point_change_to_the_top_eV": -0.17, "rev-vdW-DF2_prefactor_over_the_top_at_300_°C_per_s": "1.1e+13", "log10_rate_constant_per_s": {"rev-vdW-DF2": [0.5, 2.8, 4.4], "r²SCAN+rVV10": [-1.2, 1.4, 3.2], "optB88-vdW": [0.7, 3.0, 4.5], "RPBE": [0.7, 2.9, 4.5], "range": [1.9, 1.6, 1.3], "range_without_RPBE": [1.9, 1.6, 1.3]}}, "backward": {"rev-vdW-DF2_zero_point_change_to_the_top_eV": 0.01, "rev-vdW-DF2_prefactor_over_the_top_at_300_°C_per_s": "1.0e+14", "log10_rate_constant_per_s": {"rev-vdW-DF2": [-7.5, -3.6, -1.0], "r²SCAN+rVV10": [-8.8, -4.7, -1.9], "optB88-vdW": [-8.6, -4.6, -1.7], "RPBE": [-5.5, -2.0, 0.4], "range": [3.3, 2.7, 2.3], "range_without_RPBE": [1.3, 1.1, 0.9]}}, "from_the_gas": {"about": "Of an ideal gas that is trapped at every collision, and then either leaves or takes this step, on 15 sites a nm².", "collisions_per_site_and_s_at_10_Pa": [5300.0, 4800.0, 4500.0], "log10_chance_per_collision": {"rev-vdW-DF2": [0.0, 0.0, 0.0], "r²SCAN+rVV10": [0.0, 0.0, 0.0], "optB88-vdW": [0.0, 0.0, 0.0], "RPBE": [0.0, 0.0, 0.0], "range": [0.0, 0.0, 0.0], "range_without_RPBE": [0.0, 0.0, 0.0]}}}, "in_rev-vdW-DF2": {"apart": {"Ni(Me-amd)2*": "Ni to 4 Al; N to 2 Al; N to 1 Al (×2)", "Ni(CH3NC(CH3)NCH2)(Me-amd)*": "Ni to 4 Al; C to 1 Al (×2); N to 1 Al (×2); N to 2 Al", "H*": "H to 1 Al"}, "along_the_path": {"before": {"eV_against_the_top_on_the_structures_mesh": -1.18, "parting_C2–H4_Å": 1.11, "bonded": "Ni to 4 Al and 1 Ni; N to 1 Al (×3)"}, "top": {"eV_against_the_top_on_the_structures_mesh": 0.0, "parting_C2–H4_Å": 2.14, "bonded": "Ni to 4 Al and 1 Ni; H to 1 Al; N to 1 Al (×3)"}, "after": {"eV_against_the_top_on_the_structures_mesh": -0.01, "parting_C2–H4_Å": 2.41, "bonded": "Ni to 4 Al and 1 Ni; H to 1 Al; N to 1 Al (×3)"}}, "at_the_top": {"bonds_to_the_slab_Å": {"Ni1–Al(s)": [2.3, 2.36, 2.48, 2.64], "Ni1–Ni(s)": [2.61], "H4–Al(s)": [1.67], "N6–Al(s)": [2.08], "N21–Al(s)": [2.02], "N27–Al(s)": [2.01]}, "own_bonds_Å": {"C2–N6": 1.32, "N6–C7": 1.4, "C7–C8": 1.5, "Ni1–N12": 1.93, "C7–N12": 1.31, "N12–C13": 1.46, "C17–N21": 1.47, "N21–C22": 1.34, "C22–C23": 1.5, "Ni1–N27": 2.24, "C22–N27": 1.36, "N27–C28": 1.47}, "bader_charge_e": -2.83, "bader_charges_e": {"Ni1": -0.78, "C2": 0.52, "N6": -1.35, "C7": 0.94, "C8": 0.01, "N12": -1.11, "C13": 0.32, "C17": 0.32, "N21": -1.33, "C22": 0.97, "C23": 0.01, "N27": -1.32, "C28": 0.32}, "work_function_eV": {"clean": 3.88, "with_it": 2.86}, "d_band_centre_of_the_bonded_atoms_when_clean_eV": -2.23, "largest_move_of_a_slab_atom_Å": 0.47, "wavenumbers_cm-1": "162i 42 59 71 78 97 112 121 129 136 150 153 160 183 191 207 222 223 226 234 269 279 282 328 340 351 362 384 427 464 507 512 533 551 599 600 641 789 804 818 949 960 997 999 1021 1057 1069 1077 1086 1102 1110 1130 1134 1141 1254 1334 1339 1353 1356 1371 1377 1400 1408 1411 1422 1427 1432 1436 1439 1440 1445 1458 1468 1482 1485 1537 2879 2895 2907 2914 2944 2951 2962 2969 2984 2991 2997 3001 3023 3024 3038 3060 3102", "structure_Å": "Ni1 0.00 0.00 1.41; C2 -2.96 -2.55 2.70; H3 -3.06 -3.00 3.69; H4 -3.41 -4.48 1.87; H5 -3.88 -2.32 2.15; N6 -1.81 -2.08 2.25; C7 -0.66 -2.19 3.04; C8 -0.52 -3.32 4.01; H9 -0.86 -3.04 5.02; H10 0.53 -3.63 4.09; H11 -1.11 -4.18 3.68; N12 0.22 -1.23 2.87; C13 1.48 -1.29 3.61; H14 1.32 -1.47 4.69; H15 2.01 -0.34 3.48; H16 2.13 -2.09 3.20; C17 1.75 2.91 2.93; H18 1.67 4.00 3.01; H19 2.70 2.69 2.41; H20 1.81 2.47 3.94; N21 0.65 2.33 2.15; C22 -0.52 2.15 2.77; C23 -0.74 2.70 4.15; H24 -1.80 2.93 4.32; H25 -0.16 3.61 4.31; H26 -0.43 1.97 4.92; N27 -1.51 1.47 2.14; C28 -2.66 1.07 2.97; H29 -2.34 0.59 3.91; H30 -3.25 0.34 2.41; H31 -3.32 1.92 3.20; Ni(s) -0.22 0.29 -1.18; Al(s) 1.52 -0.93 -0.05; Al(s) 1.00 1.93 0.20; Al(s) -1.37 -1.55 0.28; Al(s) -1.84 1.44 0.16; Al(s) -3.42 -4.74 0.22"}}, "notes": ["Whatever has over nine atoms other than H is in a wider cell than the rest. Each energy is taken against its own cell's clean slab."], "run_times": ["a search for a fragment's poses with the learned potential PET-MAD (175 atoms): 3,029 s on 16 vCPUs (AMD EPYC).", "a search for a step's saddles with the learned potential PET-MAD (175 atoms): 3,621 s on 16 vCPUs (Intel Xeon).", "rev-vdW-DF2 search for a saddle and its ends in our DFT code, with the learned potential PET-MAD choosing the steps, 2 runs (175 atoms): 908 to 4,727 s each on 16 vCPUs (AMD EPYC).", "rev-vdW-DF2 relaxation of a slab in our DFT code (144 atoms): 128 s on 16 vCPUs (Intel Xeon).", "rev-vdW-DF2 single point on a slab in our DFT code, with a search for lower electronic states, 2 runs (144 atoms): 99 to 707 s each on 16 vCPUs (AMD EPYC, Intel Xeon).", "r²SCAN+rVV10 single point on a slab in our DFT code, with a search for lower electronic states, 2 runs (144 to 175 atoms): 380 to 540 s each on 16 vCPUs (Intel Xeon).", "optB88-vdW single point on a slab in our DFT code, with a search for lower electronic states, 2 runs (144 to 175 atoms): 102 to 147 s each on 16 vCPUs (AMD EPYC, Intel Xeon).", "RPBE single point on a slab in our DFT code, with a search for lower electronic states, 2 runs (144 to 175 atoms): 76 to 124 s each on 16 vCPUs (AMD EPYC, Intel Xeon).", "searches for saddles and their ends with a learned potential, and not DFT (175 atoms): 30 s on one shared H100.", "a run of our DFT code that needed more memory (175 atoms): 315 s on 16 vCPUs (AMD EPYC).", "rev-vdW-DF2 single point on a slab in our DFT code, with a search for lower electronic states (175 atoms): 342 s on 32 vCPUs (AMD EPYC).", "rev-vdW-DF2 force constants of an adsorbate by finite differences in our DFT code, 6 runs (175 atoms): 904 to 5,040 s each on 16 vCPUs (AMD EPYC, Intel Xeon)."]}